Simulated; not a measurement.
{"formula": "Rb4P2S6·6H2O", "space_group": "P2_1/c", "property": "surface energy and band edges", "of": {"face": "(1 1 -1)", "termination": "Rb, with RbO at 0.21 Å beneath it as cut"}, "method": {"name": "r²SCAN on a slab", "program": "dft"}, "notes": ["The slab is bare and stoichiometric. A learned potential (PET-OMat) chose its cut and starting positions, from which r²SCAN relaxed it.", "The remaining notes are on the crystal's structure and ground state.", "The gap in r²SCAN is typically 20 to 30% too narrow, by our tests."], "caution": "Some of these results are doubtful; see the notes after them.", "structure": {"cell": {"a": 9.101, "b": 12.833, "c": 9.164, "beta": 114.94}, "sites": [["Rb", "4e", 0.1077, 0.1881, 0.1766], ["Rb", "4e", 0.3516, 0.6343, 0.8984], ["H", "4e", 0.2214, 0.5507, 0.4722], ["H", "4e", 0.3734, 0.6238, 0.5455], ["H", "4e", 0.3956, 0.0304, 0.1647], ["H", "4e", 0.3796, 0.1553, 0.8321], ["H", "4e", 0.4121, 0.158, 0.0141], ["H", "4e", 0.4565, 0.605, 0.2532], ["P", "4e", 0.1127, 0.5007, 0.1179], ["O", "4e", 0.2951, 0.5848, 0.5718], ["O", "4e", 0.4253, 0.1023, 0.2036], ["O", "4e", 0.4432, 0.1904, 0.9345], ["S", "4e", 0.0466, 0.0585, 0.7867], ["S", "4e", 0.1819, 0.652, 0.1584], ["S", "4e", 0.2728, 0.0914, 0.5773]], "relaxed_in": "r²SCAN", "starting_structure": "a calculated one from the Materials Project", "slab": {"atoms": 120, "thickness_A": 13.2, "surface_cell": {"a": 9.82, "b": 15.73, "gamma": 108.0}}}, "values": {"surface_energy_J_per_m2": null, "ionisation_energy_eV": null, "electron_affinity_eV": null}, "ground_state": {"method": "r²SCAN", "program": "dft", "energy_above_hull_meV_per_atom": 6, "magnetic_order": "none"}, "notes_on_the_results": {"notes": ["More than 3.5 Å below the face, neighbouring atoms move 0.6 Å against each other as the slab relaxes, so it may no longer be a piece of this crystal. So its figures are unreliable, and none is given as a value.", "The cut breaks 10.9 Rb–S (3.35 to 3.76 Å) and 2.7 Rb–O (2.89 to 3.00 Å) bonds per nm², besides 4.1 Rb–O (3.37 to 3.72 Å) contacts, for the two new faces together."], "on_the_method": {"known_error": "None applies, since it gives no value."}}, "run_times": {"this_property": ["The learned potential PET-OMat, first guess at the structure, which DFT may not use (60 atoms): 14 s on 4 vCPUs (AMD EPYC).", "The learned potential PET-OMat, screening and relaxations of candidate slabs, 4 runs: from 4.2 min (at most 128 atoms, 1 face) to 18 min (at most 200 atoms, 6 faces) on 16 vCPUs, summing to 42 min.", "r²SCAN relaxation in a fixed cell, 9 runs (4 k-points, cell with vacuum): from 47 s (120 atoms, 7 steps) to 3.2 min (120 atoms, 15 steps) on 16 vCPUs, summing to 15 min.", "r²SCAN single point, 16 runs: from 12 s (60 atoms, 18 k-points) to 1.8 min (180 atoms, 6 k-points, cell with vacuum) on 16 vCPUs, summing to 9.8 min.", "r²SCAN single point with band energies, 6 runs: from 9 s (60 atoms, 8 k-points, bands at 1 k-point) to 3.8 min (180 atoms, 6 k-points, bands at 14 k-points, cell with vacuum) on 16 vCPUs, summing to 12 min.", "HSE06 single point with band energies (60 atoms, 4 k-points, bands at 2 k-points): 34 s on 32 vCPUs (Intel Xeon).", "HSE06 single point, 4 runs (cell with vacuum): from 49 s (60 atoms, 4 k-points) to 2.2 min (120 atoms, 2 k-points) on 16 vCPUs, summing to 5.7 min.", "Together these used 23 vCPU-hours.", "These runs were for 5 cuts of its faces together."]}}